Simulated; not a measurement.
{"formula": "Na2YNpO6", "space_group": "P2_1/c", "property": "effective masses", "method": {"name": "r²SCAN without spin–orbit coupling or phonons, as the bare bands' conductivity masses, averaged over each edge's carriers at 300 K", "program": "The DFT code and BoltzTraP2 26.3.1"}, "notes": ["A carrier's mass is the harmonic mean over directions.", "The distance to the next band is the least at one k-point, among the states within 0.1 eV of the edge.", "Values are capped at 50 mₑ. A heavier mass is only rough, and the interpolation's noise can make it far too light.", "In reality an actinide's 5f bands are much changed by spin–orbit coupling and by correlation, which are left out, so the figures for any edge that is made of them are only a rough guide.", "Coordinates of k are in the reciprocal axes of the conventional cell.", "The remaining notes are on the crystal's structure and ground state.", "Where empty 5f levels set the gap, that in r²SCAN can be far narrower than a hybrid functional's, and we haven't tested it against measurement.", "With spin–orbit coupling a gap in r²SCAN is usually too narrow, so it needn't be nearer the real one than the gap without."], "caution": "Some of these results are doubtful; see the notes after them.", "structure": {"cell": {"a": 5.691, "b": 5.854, "c": 9.959, "beta": 124.85}, "sites": [["Na", "4e", 0.2392, 0.0418, 0.7481], ["Y", "2a", 0, 0, 0], ["Np", "2d", 0.5, 0, 0.5], ["O", "4e", 0.1619, 0.1852, 0.4497], ["O", "4e", 0.2625, 0.7148, 0.443], ["O", "4e", 0.3667, 0.0397, 0.2651]], "relaxed_in": "r²SCAN", "starting_structure": "a calculated one from the Alexandria database"}, "values": {"electron_mass_mₑ": "over 50", "electron_masses_by_direction_mₑ": {"at 7° from a": "over 50", "along b": "over 50", "at 7° from the normal to the ab plane": "over 50"}, "electron_density_of_states_mass_mₑ": "over 50", "conduction_bottom_at": "zone-boundary point k = (0.5, 0, 0)", "distance_to_the_next_conduction_band_eV": 0.0, "hole_mass_mₑ": 4.0, "hole_masses_by_direction_mₑ": {"at 15° from c": 2.4, "at 15° from the normal to the bc plane": 6.1, "along b": 6.3}, "hole_density_of_states_mass_mₑ": 8.2, "effective_density_of_valence_states_at_300_K_per_cm3": 5.9e+20, "valence_top_at": "zone-boundary point k = (0, 0.5, 0)", "distance_to_the_next_valence_band_eV": 0.0}, "ground_state": {"method": "r²SCAN", "program": "dft", "energy_above_hull_meV_per_atom": 42, "magnetic_order": "none"}, "notes_on_the_results": {"notes": ["Electrons, whose edge lies at the zone-boundary point k = (0.5, 0, 0): 1200 mₑ at 7° from a, 2100 along b and 2300 at 7° from the normal to the ab plane, with a harmonic mean of 1700. Their density-of-states mass, with all bands and valleys, is 59 mₑ. Two bands meet at the edge, to within 5 meV.", "Two bands meet at the valence top, to within 5 meV.", "With spin–orbit coupling the valence top is at Γ, so the holes' masses may differ from these.", "The gap of these bands, 1.44 eV, is well under HSE06's with spin–orbit coupling, 2.78, so their edges may be other states than the real ones, or have other shapes."], "on_the_method": {"known_error": "We have no test on bands as narrow as its electrons' and holes', whose masses depend strongly on the functional, and whose real carriers often hop as small polarons."}}, "run_times": {"this_property": ["r²SCAN single point with band energies, 5 runs (20 atoms, 36 k-points): from 17 s (bands at 63 k-points) to 51 s (bands at 294 k-points) on 16 vCPUs, summing to 3.0 min.", "r²SCAN single point with band energies (20 atoms, 36 k-points, bands at 1 k-point): 9 s on 4 vCPUs (AMD EPYC).", "BoltzTraP2, band interpolation and Boltzmann transport (20 atoms, 11 bands, 581 irreducible k-points): 9 s on 4 vCPUs (AMD EPYC).", "Together these used 48 vCPU-minutes."]}}